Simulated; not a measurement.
{"formula": "AgScSe2", "space_group": "P2_12_12_1", "property": "piezoelectric response", "method": {"name": "r²SCAN, from the Berry phases and stresses of strained cells, the Born charges and the vibrations at Γ, at 0 K", "program": "dft", "known_error": "In our tests of r²SCAN on three crystals like wurtzite, d₃₃ was 2 to 20% from the measured one, and a soft crystal's coefficients, or those whose electrons' and atoms' parts largely cancel, can be much further off."}, "notes": ["The coefficients are the independent ones of one domain, in Voigt's notation, with x along a and y in the plane of a and b. e is for a held strain, and d for a free crystal. Both change sign in the inverted crystal.", "The remaining notes are on the crystal's structure and ground state.", "A real form can lie above another if it is made at high pressure or temperature. DFT can also misrank two forms, as r²SCAN puts rutile above anatase, and hcp Co above bcc.", "r²SCAN puts Cu's and Ag's filled d levels too high, so such a compound's gap is typically 0.6 to 1.1 eV too narrow, and can close."], "caution": "The crystal's structure or ground state is in some doubt; see the notes after the results.", "structure": {"cell": {"a": 3.988, "b": 6.775, "c": 13.224}, "sites": [["Ag", "4a", 0.0245, 0.2133, 0.3811], ["Sc", "4a", 0.2254, 0.7196, 0.3698], ["Se", "4a", 0.224, 0.5765, 0.7252], ["Se", "4a", 0.2303, 0.9709, 0.531]], "relaxed_in": "r²SCAN", "starting_structure": "a calculated one from the Materials Project"}, "values": {"largest_longitudinal_e_C_per_m2": 0.14, "largest_longitudinal_d_pC_per_N": 2.8, "largest_shear_d_pC_per_N": 8.0, "size_of_hydrostatic_d_pC_per_N": 0.0, "largest_longitudinal_g_mV_m_per_N": 14.6, "largest_thickness_coupling_k2_percent": 0.1, "largest_shear_thickness_coupling_k2_percent": 0.4, "largest_clamped_film_e31f_C_per_m2": 0.19, "largest_harvesting_figure_GPa": 0.18, "e_C_per_m2": {"e14": -0.1, "e25": -0.09, "e36": -0.19}, "d_pC_per_N": {"d14": -3.7, "d25": -2.9, "d36": -8.0}, "elastic_constants_GPa": {"C11": 87.9, "C12": 43.2, "C13": 49.4, "C22": 92.4, "C23": 57.7, "C33": 105, "C44": 26.3, "C55": 30.6, "C66": 23.8}}, "ground_state": {"method": "r²SCAN", "program": "dft", "energy_above_hull_meV_per_atom": 18, "magnetic_order": "none"}, "notes_on_the_results": {"notes": ["The longitudinal e is largest in size along (x, y, z) = (0.58, 0.58, 0.58), at −0.14 C/m². Of that, +0.16 comes from the electrons with the atoms held, and −0.30 from the atoms' shifts, to which the vibration at 55 cm⁻¹ (65% Ag and 27% Se, by kinetic energy) gives −0.16.", "A plate's most nearly longitudinal thickness vibration has a coupling k² of up to 0.1%, with the plate's normal along (x, y, z) = (0.59, 0.59, 0.54). Along it, the static permittivity with the cell held is 21.5, and the stiffness against stretching is 100 GPa. A shear thickness vibration's k² is up to 0.4%, with the normal along (x, y, z) = (0.71, 0.00, 0.70). Its motion is along (x, y, z) = (0.00, 1.00, 0.00), with an e of 0.14 C/m² in size and a stiffness at zero field of 25.0 GPa. The static permittivity along that normal is 22.9.", "In a film that its substrate holds in the plane, the transverse coefficient e₃₁,f, which is the charge on its faces for a stretch in the plane, is up to 0.19 C/m² in size, with the film's normal along c. With that normal, e₃₁,f is −0.19 C/m² for a stretch along (x, y, z) = (0.71, 0.71, 0.00), against +0.19 for one across that. Of the −0.19, +0.11 comes from the electrons with the atoms held, and −0.30 from the atoms' shifts, to which the vibration at 156 cm⁻¹ (68% Se, 22% Sc and 11% Ag, by kinetic energy) gives −0.28. The harvesting figure e₃₁,f²/ε is up to 0.18 GPa, with the normal along c, where the film's relative permittivity is 22.6.", "In size, the largest longitudinal d is 2.8 pC/N, along (x, y, z) = (0.58, 0.58, 0.58). The largest voltage coefficient g of a plate with electrodes on its faces, which is d over the free crystal's permittivity, both along its normal, is 14.6 mV m/N, along (x, y, z) = (0.56, 0.60, 0.57). The largest shear coefficient of any cut is 8.0 pC/N in size, with the field along c, and the shear in the plane normal to the field. The crystal isn't polar, so an equal pressure on all sides gives no polarisation.", "The remaining notes are on the crystal's structure and ground state.", "Another structure of this formula, one from the Materials Project in space group P-3m1, lies 18 meV per atom below the crystal."]}, "run_times": {"this_property": ["r²SCAN DFPT Γ-point phonons, permittivity and Born charges with their ground state (16 atoms, 64 k-points, further k-points of its own for the field's response): 4.2 min on 16 vCPUs (Intel Xeon).", "r²SCAN single point with Berry-phase polarisation (16 atoms, 135 k-points): 79 s on 4 vCPUs (Intel Xeon).", "r²SCAN single point with Berry-phase polarisation, 6 runs (16 atoms, 135 k-points): 13 to 41 s each on 16 vCPUs, summing to 2.5 min.", "Together these used 1.9 vCPU-hours."]}}